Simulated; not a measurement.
{"formula": "Ba3SrY2Sb2O12", "space_group": "R3", "property": "Pockels effect", "method": {"name": "r²SCAN perturbation theory for χ⁽²⁾, the Raman tensors, the Born charges and the vibrations at Γ, in a clamped cell at 0 K and at low optical frequency", "program": "The DFT code, with our own scripts for combining those by Veithen, Gonze and Ghosez's formula", "known_error": "The error of these figures isn't known, since our tests against measurement counted no such run."}, "notes": ["The values leave out spin–orbit coupling.", "The remaining notes are on the crystal's structure and ground state.", "The gap in r²SCAN is typically 20 to 30% too narrow, by our tests."], "caution": "Some of these results are doubtful; see the notes after them.", "structure": {"cell": {"a": 5.944, "c": 28.988}, "sites": [["Ba", "3a", 0, 0, 0], ["Ba", "3a", 0, 0, 0.2497], ["Ba", "3a", 0, 0, 0.4997], ["Sr", "3a", 0, 0, 0.7484], ["Y", "3a", 0, 0, 0.3754], ["Y", "3a", 0, 0, 0.874], ["Sb", "3a", 0, 0, 0.1241], ["Sb", "3a", 0, 0, 0.6252], ["O", "9b", 0.0187, 0.5349, 0.2522], ["O", "9b", 0.0213, 0.5629, 0.7515], ["O", "9b", 0.1404, 0.3517, 0.8301], ["O", "9b", 0.1499, 0.3545, 0.3319]], "relaxed_in": "r²SCAN", "starting_structure": "a calculated one from the Materials Project"}, "values": {"largest_r_pm_per_V": null, "largest_n3r_pm_per_V": null, "largest_n3r_over_the_permittivity_along_the_field_pm_per_V": null}, "ground_state": {"method": "r²SCAN", "program": "dft", "energy_above_hull_meV_per_atom": 9, "magnetic_order": "none"}, "notes_on_the_results": {"notes": ["This run failed a check, so its figures are only in these notes, as calculated, and aren't given as values. The polar vibrations' springs are so weak, above all that of the one at 35 cm⁻¹, that an error of 0.06 eV/Å² in the force constants could change the result by more than a quarter. That vibration's kinetic energy is 91% O.", "The electrons' response keeps r²SCAN's own gap, which is about 4.8 eV on its k-mesh, though a mesh can miss the band edges. The cell is clamped, as above its acoustic resonances, so the part that a piezoelectric strain adds is left out.", "r in pm/V, with its electrons' and its ions' parts in brackets, and x along a and z along c: r₁₁ = −1.59 (+0.02, −1.61), r₄₁ = −1.44 (0.00, −1.44), r₁₃ = −0.31 (+0.02, −0.34), r₅₁ = +0.12 (+0.02, +0.10), r₂₂ = −0.12 (+0.02, −0.14), r₃₃ = +0.03 (−0.04, +0.07), and symmetry gives the rest.", "The largest coefficient for any polarisation of the light and direction of the field is 2.46 pm/V, for light polarised at θ = 60° from z and φ = 30° from x, and a field at θ = 85° from z and φ = −65° from x. The clamped permittivity along that field is 21.0.", "Of that coefficient, taken as positive, the electrons give −0.02 pm/V and the ions +2.48. The ions' largest parts come from the vibrations at 35 cm⁻¹ (+2.83 pm/V, with its kinetic energy 91% on O) and 115 cm⁻¹ (−0.46 pm/V, with 47% on Ba and 42% on Sr). With the force constants stiffer by an assumed error of 0.06 eV/Å², the largest r would be about 1.24 pm/V. With them as much softer, it could change far more.", "The electrons' refractive index n at low frequency is 1.978 for light polarised across c and 1.967 along it. A field E changes the refractive index n by −n³rE/2.", "The product n³r reaches 18.9 pm/V, for about the same light and field as r.", "The ratio of n³r to the clamped permittivity along the field reaches 0.90 pm/V, for about the same light and field as r.", "The remaining notes are on the crystal's structure and ground state.", "The crystal's relaxation began in space group P1 with 20 atoms in the primitive cell, and ended within 0.03 Å of the higher symmetry of space group R3."]}, "run_times": {"this_property": ["r²SCAN DFPT Raman tensors and χ⁽²⁾ with their ground state (20 atoms, 18 k-points, 4×4×4 k-mesh for the density and further k-points of its own for the field's response): 3.5 min on 16 vCPUs (AMD EPYC).", "r²SCAN DFPT Γ-point phonons, permittivity and Born charges with their ground state (20 atoms, 32 k-points, further k-points of its own for the field's response): 84 s on 16 vCPUs (AMD EPYC).", "Together these used 79 vCPU-minutes."]}}